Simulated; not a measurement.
{"formula": "NbVFe4", "space_group": "F-43m", "property": "magnetic moments under pressure", "method": {"name": "r²SCAN, from cells of slightly less and more volume with the shape and atoms relaxed, at 0 K", "program": "dft", "known_error": "In our tests of r²SCAN on three strongly magnetic metals, the net moment's fall with pressure was within 12% of the measured one in two of them, but three times too small in YFe₂, and in 29 crystals whose d ln m/d ln V was 1 or more, another meta-GGA found no magnetic order in half, and typically differed by a factor of two in the rest."}, "notes": ["The remaining notes are on the crystal's structure and ground state.", "r²SCAN puts the magnetic metals Cr, Fe and Co too low in energy beside many of their compounds, so one that has been made can seem unstable, most of all where that element is among its competing phases.", "r²SCAN can give a metal moments that are too large, or that the real one lacks, and can choose the wrong order."], "caution": "The crystal's structure or ground state is in some doubt; see the notes after the results.", "values": {"log_moment_slope_with_log_volume": 1.85, "hydrostatic_bulk_modulus_GPa": 141}, "structure": {"cell": {"a": 6.784}, "sites": [["Nb", "4a", 0, 0, 0], ["V", "4c", 0.25, 0.25, 0.25], ["Fe", "16e", 0.6248, 0.6248, 0.6248]], "relaxed_in": "r²SCAN", "starting_structure": "a calculated one from the Alexandria database"}, "ground_state": {"method": "r²SCAN", "program": "dft", "energy_above_hull_meV_per_atom": 107, "magnetic_order": "ferrimagnetic", "kind_of_order_is_decided_in_this_method": false}, "notes_on_the_results": {"notes": ["With 2% less and more volume (steps of 0.02 in ln V), and the shape and atoms relaxed, in the same magnetic order, the pressure changes by +2.86 and −2.76 GPa, which is a bulk modulus of 141 GPa.", "The integral of the spin density's size, which is 2.16 μB per atom, changes by −3.98% when squeezed and by +3.42% when stretched, so d ln m/d ln V is 1.85. The net moment changes by −0.204 and +0.185 μB per formula unit.", "The remaining notes are on the crystal's structure and ground state.", "The magnetic order is undecided, since the lowest states are too close to rank with confidence."]}, "run_times": {"this_property": ["r²SCAN relaxation in a fixed cell, 3 runs (6 atoms, 11×11×11 k-mesh, spin-polarised): from 8 s (1 step) to 13 s (2 steps) on 16 vCPUs (Intel Xeon), summing to 33 s."]}}